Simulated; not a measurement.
{"formula": "C14H10Au2CuN6", "space_group": "P2_1/c", "property": "Mössbauer parameters", "of": {"nucleus": "197Au"}, "method": {"name": "r²SCAN+rVV10", "program": "dft", "known_error": "Those of linear gold(I) were 11 to 38% too small, and those of square-planar gold(III) up to 1.9 mm/s off, most of all where the measured one is near zero. These runs use the DFT code's usual PAW data, as the ground state did."}, "notes": ["The hyperfine field rests on the calculated magnetic order, leaves out its orbital and dipolar parts, which can be as large, and isn't given as a value. It has hardly been tested at this nucleus, and may be several times off.", "Spin–orbit coupling is left out, which can move the gradients at and beside Au. In our tests it moved some heavy elements' by next to nothing, and Bi's in Bi₂Se₃ by over half.", "The gradients are those of the magnetic state, whose order, uneven filling of the orbitals or slight distortion can give a site a gradient or an asymmetry that the structure's symmetry forbids.", "The line was fitted to shifts from −1.47 to +2.45 mm/s, so one outside that range may be further off.", "The remaining notes are on the crystal's structure and ground state.", "Without a U, the gap in r²SCAN+rVV10 of a compound with moments on an open d shell can be several times too narrow.", "r²SCAN+rVV10 can choose the wrong magnetic order, or give one to a crystal that really has none."], "caution": "The crystal's structure or ground state is in some doubt; see the notes after the results.", "structure": {"cell": {"a": 7.236, "b": 13.611, "c": 8.166, "beta": 91.22}, "sites": [["Cu", "2a", 0, 0, 0], ["Au", "4e", 0.4533, 0.2511, 0.2337], ["C", "4e", 0.1153, 0.0869, 0.6923], ["C", "4e", 0.1864, 0.0914, 0.5361], ["C", "4e", 0.195, 0.5767, 0.2178], ["C", "4e", 0.27, 0.5775, 0.0634], ["C", "4e", 0.2649, 0.0078, 0.4701], ["C", "4e", 0.2679, 0.1629, 0.1312], ["C", "4e", 0.3564, 0.6652, 0.6595], ["N", "4e", 0.1185, 0.0042, 0.7805], ["N", "4e", 0.1584, 0.1097, 0.0755], ["N", "4e", 0.2406, 0.6184, 0.5972], ["H", "4e", 0.0508, 0.1499, 0.7487], ["H", "4e", 0.1773, 0.1594, 0.4676], ["H", "4e", 0.1939, 0.6415, 0.2948], ["H", "4e", 0.3288, 0.6448, 0.0163], ["H", "4e", 0.3189, 0.0083, 0.3474]], "relaxed_in": "r²SCAN+rVV10", "starting_structure": "a measured one from the Crystallography Open Database"}, "values": {"sites": {"Au": {"isomer_shift_mm_per_s": null, "quadrupole_splitting_mm_per_s": -9.9, "Vzz_1e21_V_per_m2": -93.3, "asymmetry": 0.05, "Vzz_axis": "towards a neighbouring C", "contact_hyperfine_field_T": null}}}, "ground_state": {"method": "r²SCAN+rVV10", "program": "dft", "energy_above_hull_meV_per_atom": 299, "magnetic_order": "ferromagnetic", "kind_of_order_is_decided_in_this_method": false}, "notes_on_the_results": {"notes": ["The parameters are for atoms at rest. Velocities are for the γ ray of 77.3 keV. The splitting has the sign of eQVzz, for the ground level's tabulated quadrupole moment Q of +547 mb (Stone, IAEA, INDC(NDS)-0833, 2021).", "At Au the isomer shift comes out as +4.54 mm/s.", "At Au the calculation gives a contact hyperfine field of +6.1 T, counted as positive along the crystal's net spin moment.", "By Löwdin's projections in the DFT code, Au's d orbitals hold 9.51 electrons, and dxy + dx²−y² − (dxz + dyz)/2 − dz² is +0.37, with z along the axis of Vzz. These counts move charge from anions to cations, so they compare only between sites with like neighbours, and to about 0.03 electron. A positive imbalance makes Vzz more positive, but uneven p orbitals, which aren't counted, often outweigh it.", "The isomer shift is against a source in Pt, from the density at the nucleus by a straight line that is fitted to the measured shifts of 12 sites. It misses those by nearly a fifth of their range, so the shift isn't given as a value.", "The remaining notes are on the crystal's structure and ground state.", "Its volume ends 6% smaller than in the measured structure from which it began. The calculation leaves out thermal and zero-point expansion.", "The magnetic order is undecided, since the lowest states are too close to rank with confidence. The spins lie 7.2 Å or more apart and hardly couple, so they would be paramagnetic at all but the lowest temperatures."]}, "run_times": {"this_property": ["r²SCAN+rVV10 single point with electric field gradients (66 atoms, 48 k-points, spin-polarised): 82 s on 16 vCPUs (Intel Xeon).", "r²SCAN+rVV10 single point (66 atoms, 48 k-points, spin-polarised): 1.8 min on 16 vCPUs (AMD EPYC).", "Together these used 50 vCPU-minutes."]}}